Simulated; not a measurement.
{"molecule": "Mo(NCMe)", "what": "The cross section and rate for the ionisation of (acetonitrile)molybdenum by electrons, with its polarisability, in the gas", "formula": "C2H3MoN", "ligands": {"NCMe": "acetonitrile"}, "about": "Each species is calculated as one molecule in vacuum, in its lowest form found. Molecules are chosen to fill series, and some have never been made.", "note": "Mo(NCMe) has 1 further Mo–C contact at a bonding distance (2.03 Å).", "series": ["The ions of MoL (L neutral), in the gas", "The ions of MoClₙ(NCMe), in the gas"], "method": {"structure": "The lowest form found of the neutral, a quintet, from starts that the learned potential OrbMol-v2 proposed. It was relaxed in ωB97X-D3(BJ), in PySCF.", "cross_section": "The binary-encounter-Bethe (BEB) model of Kim and Rudd (Phys. Rev. A 50, 3954), a formula with no fitted constant, on the binding and kinetic energies of Hartree–Fock orbitals from PySCF 2.15.1. Those are in def2-TZVP. The level with the largest share (91%) of the orbital that ωB97X-D3(BJ)'s ion lacks is moved to ωB97M-V's vertical ionisation energy, as is any that lies above that, and the others keep Hartree–Fock's energies, which are often too deep. The rates depend strongly on those levels, so they're rougher than the peak. It's the total over all the ions that a collision gives, but leaves out excitation followed by autoionisation. Orbitals of like energies are listed together. Atoms beyond Ne have that basis uncontracted, and SBKJC core potentials, after Huo and Kim (Chem. Phys. Lett. 319, 576). Ionisation from those cores is left out.", "on_G₀W₀'s_levels": "The same sum, on ωB97X-D3(BJ)'s orbitals in that basis, with their binding energies from PySCF's G₀W₀ (density-fitted, by analytic continuation), and with no level moved. Each estimates a band of the photoelectron spectrum, without spin–orbit coupling, though beyond about 20 eV a real band often breaks up into satellites. Levels that DFT puts deeper than 40 eV only keep DFT's energies, and are marked so. A level's make-up is Löwdin's, in the free atoms' orbitals. Each spin has levels of its own, which only roughly stand for the ion's multiplets.", "dipole_and_polarisability": "ωB97M-V without its VV10 term, in PySCF, with all electrons in x2c-TZVPPall and diffuse functions. The polarisability is the electronic part alone, from the dipole in small static fields."}, "checks_against_measurements": ["On 1 measured peak cross section of a transition metal's compound, BEB on Hartree–Fock's levels is off by 0.30 Å² (2.0%), but that is too few to judge. BEB on G₀W₀'s levels is off by 9.7%.", "The rates, and the cross sections away from the peak, aren't checked.", "On 23 measured first photoelectron bands of transition metals' compounds (mostly closed shells), G₀W₀ is off by a mean of 0.25 eV (2.6%) and at most 0.7 eV, which passes the limit of 5% that was set beforehand. Their deeper levels aren't checked.", "On 16 measured polarisabilities (of hydrides, halides, three metallocenes and OsO4), ωB97M-V is off by a mean of 0.31 Å³ (3.6%), which passes the limit of 6% that was set beforehand, as do its trends. It had no case like this one, so this counts as unchecked."], "doubts": ["Some of these results are doubtful; see the notes after them."], "vertical_ionisation_energy_eV": {"ωB97M-V": 6.96, "PBE0-D3(BJ)": 7.17, "r²SCAN-D4": 7.23, "B2GP-PLYP-D3(BJ)": 7.12, "CCSD(T)": 7.15}, "Hartree–Fock_orbitals_[binding_eV,kinetic_eV,electrons]": [[7.6, 28.1, 1, "moved to the ionisation energy"], [8.5, 43.0, 1], [8.6, 48.4, 1], [9.2, 49.8, 1], [9.9, 51.3, 2], [11.7, 34.6, 1], [11.8, 42.0, 1], [12.8, 37.6, 1], [13.1, 42.6, 1], [14.8, 44.0, 2], [15.7, 26.2, 3], [16.2, 30.1, 1], [17.9, 42.3, 1], [18.6, 42.7, 1], [26.5, 38.0, 2], [31.8, 55.9, 2], [44.8, 51.0, 2], [46.2, 48.8, 1], [52.3, 49.0, 3], [77.2, 33.0, 1], [82.6, 32.2, 1], [305.7, 435.9, 4], [422.6, 602.1, 2]], "BEB_cross_section_Å²": {"8 eV": 0.178, "10 eV": 0.805, "12 eV": 1.74, "15 eV": 3.29, "20 eV": 5.94, "30 eV": 9.38, "50 eV": 11.9, "70 eV": 12.4, "100 eV": 12.0, "200 eV": 9.52, "500 eV": 5.6, "1000 eV": 3.4}, "its_peak": {"eV": 70, "Å²": 12.4}, "BEB_rate_coefficient_for_Maxwellian_electrons_m³_per_s": {"kT = 2 eV": {"value": 9.8e-16, "with_the_methods'_highest_and_lowest_ionisation_energies": [8.9e-16, 9.8e-16]}, "kT = 3 eV": {"value": 5.3e-15, "with_the_methods'_highest_and_lowest_ionisation_energies": [5e-15, 5.3e-15]}, "kT = 5 eV": {"value": 2.5e-14, "with_the_methods'_highest_and_lowest_ionisation_energies": [2.4e-14, 2.5e-14]}, "kT = 10 eV": {"value": 1e-13, "with_the_methods'_highest_and_lowest_ionisation_energies": [1e-13, 1e-13]}}, "on_G₀W₀'s_levels": {"G₀W₀_levels_[binding_eV,kinetic_eV,electrons,make-up]": [[7.2, 35.1, 1, "52% Mo 4d, 35% Mo 5s"], [7.2, 50.2, 1, "74% Mo 4d"], [7.4, 44.2, 1, "37% Mo 4d, 30% N 2p"], [8.0, 49.2, 2, "92% Mo 4d"], [8.3, 47.0, 1, "60% Mo 4d"], [11.2, 36.1, 1, "47% N 2p, 35% C 2p"], [11.4, 43.3, 2, "44% N 2p, 32% C 2p"], [11.8, 36.8, 1, "38% N 2p, 30% C 2p"], [12.9, 45.9, 2, "40% N 2p, 27% C 2p"], [14.8, 27.4, 4, "61% C 2p, 26% H 1s"], [16.2, 42.1, 2, "44% C 2p"], [23.2, 39.2, 2, "46% C 2s, 26% H 1s"], [26.7, 56.6, 2, "40% N 2s, 29% C 2s"], [42.0, 50.6, 2, "100% Mo 4p", "DFT's"], [42.9, 48.9, 1, "96% Mo 4p", "DFT's"], [45.1, 49.5, 3, "98% Mo 4p", "DFT's"], [69.6, 33.1, 1, "98% Mo 4s", "DFT's"], [71.9, 32.8, 1, "98% Mo 4s", "DFT's"], [279.8, 435.4, 4, "99% C 1s", "DFT's"], [391.4, 601.4, 2, "100% N 1s", "DFT's"]], "BEB_cross_section_Å²": {"8 eV": 0.256, "10 eV": 1.45, "12 eV": 2.65, "15 eV": 4.63, "20 eV": 7.78, "30 eV": 11.6, "50 eV": 14.3, "70 eV": 14.7, "100 eV": 14.1, "200 eV": 11.0, "500 eV": 6.41, "1000 eV": 3.87}, "its_peak": {"eV": 67, "Å²": 14.7}, "BEB_rate_coefficient_for_Maxwellian_electrons_m³_per_s": {"kT = 2 eV": 1.5e-15, "kT = 3 eV": 7.7e-15, "kT = 5 eV": 3.4e-14, "kT = 10 eV": 1.3e-13}, "agreement": "Its first level, at 7.18 eV, is 2% above ωB97M-V's vertical ionisation energy without its spin–orbit shift. Its peak is 18% above that on Hartree–Fock's levels, and its rate at kT = 3 eV is 46% above theirs."}, "in_ωB97M-V": {"dipole_moment_D": 3.1, "mean_polarisability_Å³": 13.7}, "atoms_in_ωB97X-D3(BJ)_Å": "Mo 0.000 0.000 0.000; C -0.404 2.300 -2.521; C -0.438 1.082 -1.664; N -0.943 -0.051 -1.767; H -0.961 2.142 -3.448; H -0.832 3.146 -1.978; H 0.631 2.557 -2.757", "notes_on_the_results": {"doubts": ["In r²SCAN-D4, Mo(NCMe)⁺ at the neutral's structure slid away from the electronic state that it started in."]}, "run_times": ["ωB97X-D3(BJ) relaxations of a neutral species, with its vibrations, and its single points in four functionals and with spin–orbit coupling, and its ions at that structure, its Hartree–Fock orbitals and its dipole in small fields, in PySCF (7 atoms): 1,146 s on 4 vCPUs (Intel Xeon).", "ωB97X-D3(BJ) single points of a neutral and its cation, with the neutral's Hartree–Fock orbitals and G0W0 levels, in PySCF (7 atoms): 42 s on 4 vCPUs (Intel Xeon)."]}